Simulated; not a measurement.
{"material": "amorphous Si₆₄Al₃₆ oxynitride with 35% N", "family": "silicate, aluminate and oxynitride glasses", "design": {"Al": 36, "Mg": 0, "Sr": 0, "La": 0, "Y": 0, "Sc": 0, "Ta": 0, "Ti": 0, "nitrogen": 35}, "nominal_atomic_percent": {"Si": 25.11, "Al": 14.12, "O": 39.5, "N": 21.27}, "method": "A learned potential (a NEP fitted to r²SCAN) cooled 16 melts of about 401 atoms from 3945 K at 7 K/ps in LAMMPS. Anions were kept from pairing in the melts, and any percentage of N in the name is of the anions. The densities and neighbours are the potential's, at 300 K, over the 16 that stayed amorphous. The mean coordination counts the anions around a cation, which lie within 2.4 Å of Al and 2.1 Å of Si, or 0.1 Å more for nitrogen. The neighbours are counted in the same way. The rest are means over small cells, which the potential quenched faster. r²SCAN in the DFT code relaxed the atoms without spin, in a cell whose volume the potential had set, and HSE06 was run on the result. A gap lies between a cell's highest filled and lowest empty levels at Γ, so tail and defect states count. The formation energy is from the elements' crystals and O₂ and N₂ molecules, with no correction. The quench is many orders of magnitude faster than any real melt's, and the glass has no hydrogen or pores, so a deposited film may be denser or lighter. This composition may crystallise, unmix or lose nitrogen when it is really melted.", "check_against_measurements": {"summary": "This method's density was compared with 56 measurements on bulk silicate, aluminate and oxynitride glasses, of which 23 were new after the potential's last refit. It was 4% low on average and 11% low at worst, in the only glass with Ta, and a change between two glasses was off by 3.7% (root mean square). Only one glass had Ti, and every one with nitrogen also had Mg, Sr, Sc, Y or La. The number density is the same quantity over the known mean mass, so it has the same errors. No deposited film was compared, and nor was any gap, formation energy or coordination number.", "properties": {"density": {"bar": "met", "least_change_taken_as_resolved": "8%"}, "number density": {"bar": "met", "least_change_taken_as_resolved": "8%"}}}, "density_g_per_cm3": {"mean": 2.736, "standard_error": 0.006}, "atoms_per_nm3": {"mean": 81.73, "standard_error": 0.179}, "mean_coordination": {"mean": 4.089, "standard_error": 0.006}, "formation_energy_ev_per_atom": {"mean": -2.249, "standard_error": 0.006}, "r2scan_gap_ev": {"mean": 3.836, "standard_error": 0.112}, "hse06_gap_ev": {"mean": 4.783, "standard_error": 0.113}, "each_glass_density_g_per_cm3": [2.726, 2.742, 2.774, 2.713, 2.699, 2.764, 2.694, 2.775, 2.715, 2.735, 2.743, 2.72, 2.738, 2.741, 2.75, 2.749], "neighbours": {"Al": {"O": {"number": 2.801, "distance_angstrom": 1.831}, "N": {"number": 1.447, "distance_angstrom": 1.901}}, "Si": {"O": {"number": 2.155, "distance_angstrom": 1.649}, "N": {"number": 1.843, "distance_angstrom": 1.73}}}, "small_cells": {"asked": 6, "relaxed": 6, "with_hse06": 6, "whose_relaxation_ended_early": 0, "with_crystalline_order": 0}, "run_times": ["a learned potential's quench at 7 K/ps in LAMMPS, 4 melts to a run, 4 runs (400 to 403 atoms): 3,383 to 5,496 s each on 4 vCPUs (AMD EPYC).", "a learned potential's quench of 6 small cells in LAMMPS (79 atoms): 318 s on 4 vCPUs (AMD EPYC).", "r²SCAN relaxation, 6 runs (79 atoms): 12 to 30 s each on 16 vCPUs (AMD EPYC, Intel Xeon).", "r²SCAN single point, 6 runs (79 atoms): 5 to 12 s each on 16 vCPUs (AMD EPYC, Intel Xeon).", "HSE06 single point, 6 runs (79 atoms): 12 to 18 s each on 16 vCPUs (AMD EPYC, Intel Xeon)."]}